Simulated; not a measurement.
{"formula": "Ac4PtSe3", "space_group": "Cmmm", "property": "a calculation that gave no result", "of": {"calculation": "a swap", "settings": {"elements": "metals"}}, "method": {"name": "a swap, for the crystal as relaxed in r²SCAN+rVV10", "program": "dft"}, "structure": {"cell": {"a": 9.099, "b": 12.826, "c": 4.338}, "sites": [["Pt", "2a", 0, 0, 0], ["Ac", "4h", 0.2287, 0, 0.5], ["Ac", "4i", 0, 0.2489, 0], ["Se", "2b", 0.5, 0, 0], ["Se", "4f", 0.25, 0.25, 0.5]], "relaxed_in": "r²SCAN+rVV10", "starting_structure": "a calculated one from the Alexandria database"}, "ground_state": {"method": "r²SCAN+rVV10", "program": "dft", "energy_above_hull_meV_per_atom": 14, "magnetic_order": "none"}, "notes_on_the_results": {"notes": ["It was stopped before it finished."]}, "run_times": {"this_calculation": ["The learned potential PET-OMat, relaxations of a supercell with an antisite pair, 2 runs (48 atoms): 22 s (2 defect positions) and 47 s (5 defect positions) on 16 vCPUs (AMD EPYC).", "r²SCAN+rVV10 relaxation in a fixed cell, 16 runs (48 atoms, 15 k-points): from 29 min (7 steps) to 2.8 h (spin-polarised, 4 steps) on 16 vCPUs (Intel Xeon), summing to 18 h.", "r²SCAN+rVV10 relaxation in a fixed cell, 2 runs (48 atoms, 15 k-points, spin-polarised): 2.1 h (3 steps) and 2.7 h (4 steps) on 32 vCPUs (Intel Xeon).", "r²SCAN+rVV10 single point (8 atoms, 90 k-points): 54 s on 4 vCPUs (Intel Xeon).", "r²SCAN+rVV10 single point, 16 runs: from 50 s (8 atoms, 600 k-points) to 94 min (48 atoms, 15 k-points, spin-polarised) on 16 vCPUs (Intel Xeon), summing to 12 h.", "r²SCAN+rVV10 single point, 6 runs (48 atoms): from 27 min (100 k-points) to 4.8 h (100 k-points, spin-polarised) on 32 vCPUs (Intel Xeon), summing to 11 h.", "r²SCAN+rVV10 single point, with its SCF unconverged, 4 runs (48 atoms, 15 k-points, spin-polarised): 63 to 80 min each on 16 vCPUs (Intel Xeon), summing to 4.6 h.", "r²SCAN+rVV10 single point, with its SCF unconverged, 2 runs (48 atoms, 100 k-points, spin-polarised): 2.5 to 3.5 h each on 32 vCPUs (Intel Xeon).", "r²SCAN+rVV10 relaxation in a fixed cell, with its SCF unconverged, 2 runs (48 atoms, 15 k-points, spin-polarised, 1 step): 81 min to 2.1 h each on 16 vCPUs (Intel Xeon).", "r²SCAN+rVV10 single point, out of memory (48 atoms, 100 k-points, spin-polarised): 3 s on 32 vCPUs (AMD EPYC).", "Together these used 1289 vCPU-hours."]}}